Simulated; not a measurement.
{"fragment": "MoCl5", "formula": "MoCl5", "covered_by": "CH3*, 8 in the cell, or 6.5 a nm²", "face": "tetragonal MoSi₂(112)", "about": "Part of a network of reactions for the thermal atomic layer deposition of MoSi2 on itself. The slab was cut from the crystal at rev-vdW-DF2's lattice (a = 3.215, c = 7.867 Å), and is 8.3 Å thick, with its lowest 57% of atoms held and Si outermost. In rev-vdW-DF2 it had the lowest surface energy of 19 endings of 9 low-index faces that aren't polar, each in its smallest cell, at chemical potentials midway between those of the film's equilibria with its two neighbouring solids. In rev-vdW-DF2's tests of this slab with Cl, CO and an adatom, a finer k-mesh than the energies' moved an energy of adsorption by up to 0.02 eV (1.8%), a wider cell (where the site was the same) by 0.03 eV (2.3%), and more held layers by 0.09 eV (7.4%), where the percentages are of those energies' mean size. Its outer atoms shift off their symmetric places, in patterns that lie within 0.02 eV a cell of one another. The film is taken to be this form of the crystal, though it may grow in another, or be amorphous.", "method": "Plane-wave PAW DFT in our DFT code. rev-vdW-DF2 made the structures and vibrations, from starts that learned potentials proposed, and r²SCAN+rVV10, optB88-vdW and RPBE are single points on those structures. optB88-vdW is close kin to rev-vdW-DF2, so their agreement shows little. RPBE has no dispersion, so it binds large fragments too weakly, to the slab and to each other. A star marks what is adsorbed. Energies are electronic, with no zero-point energy unless they say so. PET-MAD ran with D3 dispersion. The slab is Mo24Si60, with its lowest 48 atoms held, in a cell of 1.24 nm² by 27.5 Å, with a dipole correction. Its k-mesh is 2×2 shifted for structures and 3×3 for energies, which are extrapolated from a Gaussian smearing of 0.2 eV. Each energy had a search for lower electronic states. rev-vdW-DF2's also tested for a magnet, and the other methods have spin only where it found one. In a bond or a structure the slab's atoms are marked (s) and the layer's (l), and z is from the slab's highest atom under the layer alone. Atoms count as bonded within 1.22 times the sum of their covalent radii plus 0.1 Å, and hollows of different stacking aren't told apart. Wavenumbers are with the slab held still, so by the reduced mass the stretch of a bond to one of its atoms is too low, by up to about half where that atom is much the lighter. The layer is held still too, so the stretch of a heavy atom's bond to one of its light atoms can be several times too low. The layer's copies are spectators, and whatever the equation names is added to them. Every structure has that same count, which stay whole on the slab but are arranged anew, and its energy is taken against the layer alone, as its own search arranged it, which needn't be the lowest way. What is added can squeeze the spectators into the rest of a small cell, which can cost more than on a wide face at this coverage. Only a metal atom that is added, bare or in a complex, may bond to spectators, and not if one of its ligands is their like. Any other bond to one counts as another species, and so as another step. Whether such a layer would form, or last at a process's temperature, isn't tested here.", "the_layer_alone_in_rev-vdW-DF2": {"copies_by_their_bonds": {"C to 1 Si": 7, "C to 1 Mo and 1 Si; H to 1 Mo": 1}, "it_rebuilds_the_face": "It moves atoms of the slab by up to about 1.2 Å."}, "known_errors": ["Against 9 binding energies of H, O and small molecules on Ru, Rh and Ir, derived from measurements, the mean absolute error was 0.33 eV (29% of the mean size) in rev-vdW-DF2, 0.49 (43%) in r²SCAN+rVV10, 0.33 (29%) in optB88-vdW and 0.29 (25%) in RPBE. In rev-vdW-DF2, all of them were too strong. RPBE's error is mostly that of NH₃ and two alkanes, which it binds too weakly or not at all. In rev-vdW-DF2, 7 differences between them of over 0.2 eV (0.61 on average) were 25% off, and 100% had the right sign. So rev-vdW-DF2 missed our pass mark (0.2 eV and 25%, with differences under 50% off and 85% right in sign). Trends between faces are barely tested. No measured case had a halogen, a precursor or a large ligand, or was on Mo or a compound.", "In all 26 whole reactions that were checked against tabulated enthalpies (of metal halides, carbonyls and RuO₄), all four methods put the way from the gaseous precursor to the film too far uphill, by a mean 1.6 to 1.9 eV a molecule (47% to 57% of the mean size). Their spread doesn't show this error, and how it's shared among the steps is unknown.", "That check is of clean faces. Among spectators only two values were checked, water's binding among O on Ru and CO's barrier to burning among O on Rh (with 0.44 of a layer, against the measured 0.5), and the mean absolute error was 0.18 eV (20% of the mean size) in rev-vdW-DF2, 0.33 (37%) in r²SCAN+rVV10, 0.18 (21%) in optB88-vdW and 0.27 (30%) in RPBE. These are too few for a pass.", "A lower arrangement may exist. A fragment that is no step's reactant has seldom had such a start.", "Of 161 random states and tops on covered faces, a search twice as long from another seed found one lower by over 0.1 eV for 29 (18%), by 1.12 eV at most, and only a higher one for 25. It found one for 1 of the 2 that had none.", "In 14 random cases with no spin in the narrower cells, VASP's r²SCAN+rVV10 gave the saddles' heights over their two ends within 0.008 eV of this program's on average (1.0% of their mean size), and 0.04 eV at worst."], "search": "The learned potential PET-MAD relaxed 112 starts, and then 96 changes to the lowest. The starts brought the free molecule down onto the layer or into a hole in it, or took its poses from the clean face, so a lower form may lie behind a barrier. Some were set aside, as one of the slab's atoms left its site (17 starts); it broke up (7 starts); two spectators came within bonding distance (3 starts). Another learned potential relaxed the lowest again. DFT relaxed 6 of the proposed structures.", "reaction": "MoCl5(g) → MoCl5*", "its_energy_eV": {"covered": {"rev-vdW-DF2": -1.28, "r²SCAN+rVV10": -1.69, "optB88-vdW": -1.44, "RPBE": -0.16, "range": "1.53 eV, 134% of their mean size (0.41 eV without RPBE)", "signs": "agree"}, "clean": {"rev-vdW-DF2": -3.49, "r²SCAN+rVV10": -3.75, "optB88-vdW": -3.44, "RPBE": -1.91}}, "rise_from_the_clean_face_eV": {"rev-vdW-DF2": 2.21, "r²SCAN+rVV10": 2.06, "optB88-vdW": 2.0, "RPBE": 1.75, "range": "0.46 eV, 23% of their mean size (0.21 eV without RPBE)", "signs": "agree"}, "entrance": {"about": "A rough estimate of what it costs to get through the layer. PET-MAD pressed the molecule through the layer onto the slab and lifted it off in several ways, and DFT relaxed only the highest point of the lowest one or two, with the height of its centre held and springs that keep its bonds from stretching far, which can raise it. A point whose layer then moved by over 0.8 Å is passed over, so the easiest way in may be lower. It lay 2.3 Å from the slab. That is no saddle, it includes any rearranging of the layer, and the factor has no entropy. In rev-vdW-DF2 it takes 0.8 eV/Å to hold it there, so it's on a steep slope, and the top lies elsewhere. The layer moved by up to 0.7 Å in that relaxation, so a point further in may lie higher.", "above_the_free_molecule_eV": {"rev-vdW-DF2": 0.27, "r²SCAN+rVV10": -0.15, "optB88-vdW": 0.25, "RPBE": 2.62, "range": "2.77 eV, 337% of their mean size (0.42 eV without RPBE)", "signs": "differ"}, "°C": [200, 300, 400], "log10_Boltzmann_factor": {"rev-vdW-DF2": [-2.9, -2.4, -2.1], "r²SCAN+rVV10": [0.0, 0.0, 0.0], "optB88-vdW": [-2.7, -2.2, -1.9], "RPBE": [-27.9, -23.0, -19.6], "range": [27.9, 23.0, 19.6], "range_without_RPBE": [2.9, 2.4, 2.1]}}, "in_rev-vdW-DF2": {"bonded": "no bond to the slab", "bonded_on_the_clean_face": "Mo to 2 Mo and 2 Si; Cl to 1 Si (×4)", "bonds_to_the_slab_Å": "none, and the nearest contact is 3.13 Å", "own_bonds_Å": {"Mo1–Cl2": 2.27, "Mo1–Cl3": 2.46, "Mo1–Cl4": 2.27, "Mo1–Cl5": 2.31, "Mo1–Cl6": 2.26}, "bader_charge_e": -0.66, "bader_charges_e": {"Mo1": 1.79, "Cl2": -0.46, "Cl3": -0.61, "Cl4": -0.47, "Cl5": -0.47, "Cl6": -0.44}, "work_function_eV": {"the_layer_alone": 4.03, "with_it": 5.64}, "moment_of_the_cell_μB": 1.74, "wavenumbers_cm-1": "16 25 28 36 48 54 82 88 133 140 150 153 163 238 336 364 394 403", "to_the_nearest_spectators_Å": ["Cl3–H(l) 2.68", "Cl3–H(l) 2.69", "Cl3–H(l) 2.78"], "structure_Å": "Mo1 0.00 0.00 4.45; Cl2 -1.22 -1.90 4.21; Cl3 0.45 -0.17 2.03; Cl4 -0.86 2.07 4.04; Cl5 -0.50 0.14 6.69; Cl6 2.22 -0.19 4.81; H(l) 1.89 2.08 2.32; H(l) -2.24 -0.20 2.09; H(l) -0.67 -2.48 0.97"}, "notes": ["MoCl5* is bound differently on the clean face (Mo to 2 Mo and 2 Si; Cl to 1 Si (×4)), so the two faces' values are of unlike states."], "doubts": ["Some of these results are doubtful; see the notes after them."], "notes_on_the_results": {"doubts": ["MoCl5*, with the layer, moves an atom of the slab by about 1.29 Å, so it doesn't simply lie on the face as that was cut.", "MoCl5* has no bond to the surface, but a Bader charge of -0.66 e in rev-vdW-DF2. The energy of such a transfer of charge depends on the cell's area, and these functionals tend to overstate it.", "On PET-MAD 13 of 112 starts of MoCl5* broke up, so it may split where it reaches the slab, as most of those starts put it in a ready hole in the layer. Its state is only the lowest that stayed whole.", "In rev-vdW-DF2 2 of 5 starts of MoCl5* on the clean face didn't stay as they were. The lowest of those became MoCl* + 4 Cl*, 2.13 eV below the given state, which may be short-lived."]}, "run_times": ["a search for a fragment's layers with the learned potential PET-MAD (156 atoms): 6,639 s on 16 vCPUs (AMD EPYC).", "anneals by molecular dynamics, and relaxations with a learned potential, and not DFT (116 atoms): 93 s on one shared H100.", "relaxations with a learned potential, and not DFT, 2 runs (116 to 122 atoms): 1 to 4 s each on one shared H100.", "rev-vdW-DF2 relaxation of a slab in our DFT code, 11 runs (116 to 122 atoms): 142 to 1,566 s each on 16 vCPUs (AMD EPYC, Intel Xeon).", "rev-vdW-DF2 single point on a slab in our DFT code, with a search for lower electronic states, 4 runs (116 atoms): 44 to 306 s each on 16 vCPUs (AMD EPYC, Intel Xeon).", "a search for a fragment's poses with the learned potential PET-MAD (90 atoms): 1,091 s on 16 vCPUs (AMD EPYC).", "a search for a fragment's poses among spectators with the learned potential PET-MAD (122 atoms): 3,109 s on 16 vCPUs (Intel Xeon).", "r²SCAN+rVV10 single point on a slab in our DFT code, with a search for lower electronic states, 2 runs (116 atoms): 129 to 146 s each on 16 vCPUs (AMD EPYC).", "optB88-vdW single point on a slab in our DFT code, with a search for lower electronic states, 2 runs (116 atoms): 40 to 69 s each on 16 vCPUs (AMD EPYC).", "RPBE single point on a slab in our DFT code, with a search for lower electronic states, 2 runs (116 atoms): 39 to 132 s each on 16 vCPUs (AMD EPYC, Intel Xeon).", "rev-vdW-DF2 single point on a slab in our DFT code, with a search for lower electronic states, 2 runs (122 atoms): 160 to 356 s each on 32 vCPUs (AMD EPYC).", "rev-vdW-DF2 force constants of an adsorbate by finite differences in our DFT code (122 atoms): 721 s on 16 vCPUs (AMD EPYC).", "r²SCAN+rVV10 single point on a slab in our DFT code, with a search for lower electronic states, 2 runs (122 atoms): 160 to 571 s each on 32 vCPUs (AMD EPYC, Intel Xeon).", "optB88-vdW single point on a slab in our DFT code, with a search for lower electronic states, 2 runs (122 atoms): 127 to 157 s each on 32 vCPUs (AMD EPYC, Intel Xeon).", "RPBE single point on a slab in our DFT code, with a search for lower electronic states, 2 runs (122 atoms): 78 to 103 s each on 32 vCPUs (AMD EPYC).", "rev-vdW-DF2 relaxation with a molecule's height held in our DFT code, with the learned potential PET-MAD choosing the steps, 2 runs (122 atoms): 247 to 435 s each on 16 vCPUs (AMD EPYC, Intel Xeon)."]}